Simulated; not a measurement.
{"formula": "BaCu2SnSe4", "space_group": "Ama2", "property": "Seebeck coefficient against doping and temperature", "of": {"carriers": "electrons"}, "method": {"name": "Boltzmann equation at a constant relaxation time, on r²SCAN's bands with spin–orbit coupling and without rVV10", "program": "The DFT code and BoltzTraP2 26.3.1", "known_error": "In our tests on 18 doped crystals with gaps under 1 eV in r²SCAN, it missed 76 measured coefficients by 24 μV/K in the median, and nine in ten by under 100. Our checks add no k-points between the lines that a note describes, so a value can occasionally be off by several times what they show, above all where many bands cross near an edge, as in a supercell."}, "notes": ["Each mass is that of one parabolic band with as many electrons and the same conductivity or Seebeck coefficient. Those are of the electrons alone, and count the undoped crystal's own among them.", "The values without an axis are for grains of all orientations side by side.", "While one sign of carrier conducts, the coefficient depends on how the relaxation time changes with energy, and not on its length. The second set of values has scattering in proportion to the density of states, which in doped crystals missed measurements by more, nearly always falling short, and sometimes had the wrong sign.", "Doping only moves the Fermi level in the static crystal's bands, which is crude at 10²¹ per cm³. Phonon drag and polarons are left out, and whether the crystal can be so doped or so heated isn't calculated.", "The remaining notes are on the crystal's structure and ground state.", "r²SCAN+rVV10 puts Cu's and Ag's filled d levels too high, so such a compound's gap is typically 0.6 to 1.1 eV too narrow, and can close."], "caution": "Some of these results are doubtful; see the notes after them.", "structure": {"cell": {"a": 11.031, "b": 11.232, "c": 6.745}, "sites": [["Ba", "4a", 0, 0, 0], ["Cu", "8c", 0.1297, 0.2201, 0.404], ["Sn", "4b", 0.25, 0.3514, 0.9044], ["Se", "4b", 0.25, 0.062, 0.253], ["Se", "4b", 0.25, 0.3901, 0.2763], ["Se", "8c", 0.0693, 0.2443, 0.7461]], "relaxed_in": "r²SCAN+rVV10", "starting_structure": "a measured one from the Crystallography Open Database"}, "values": {"net_doping_per_cm3": [1e+18, 1e+19, 1e+20, 1e+21], "seebeck_coefficient_microvolt_per_K": {"300 K": [-294, -132, -92, -28], "600 K": [-457, -277, -161, -52], "900 K": [-404, -377, -216, -73]}, "seebeck_coefficient_with_scattering_by_density_of_states_microvolt_per_K": {"300 K": [-234, -68, 55, 9], "600 K": [-342, -154, -1, 29], "900 K": [-384, -238, -63, 40]}, "seebeck_coefficient_by_axis_microvolt_per_K": {"a": {"300 K": [-297, -136, -105, -28], "600 K": [-472, -293, -174, -53], "900 K": [-353, -388, -226, -74]}, "b": {"300 K": [-289, -124, -70, -23], "600 K": [-432, -250, -131, -45], "900 K": [-392, -347, -188, -65]}, "c": {"300 K": [-295, -132, -90, -30], "600 K": [-457, -277, -160, -54], "900 K": [-447, -378, -216, -74]}}, "conductivity_over_relaxation_time_1e18_per_ohm_m_s": {"300 K": [0.13, 1.2, 6.6, 29], "600 K": [0.084, 0.77, 5.3, 25], "900 K": [0.093, 0.48, 3.9, 21]}, "conductivity_over_relaxation_time_by_axis_1e18_per_ohm_m_s": {"a": {"300 K": [0.12, 1.1, 6.7, 34], "600 K": [0.079, 0.74, 5.5, 29], "900 K": [0.1, 0.5, 4.2, 23]}, "b": {"300 K": [0.08, 0.69, 3.1, 9.3], "600 K": [0.046, 0.41, 2.4, 8.4], "900 K": [0.043, 0.23, 1.7, 7.1]}, "c": {"300 K": [0.2, 1.8, 9.8, 44], "600 K": [0.13, 1.2, 7.9, 38], "900 K": [0.14, 0.73, 5.9, 31]}}, "undoped_seebeck_coefficient_microvolt_per_K": {"600 K": -488, "900 K": -303}, "undoped_seebeck_coefficient_with_scattering_by_density_of_states_microvolt_per_K": {"600 K": -636, "900 K": -417}, "undoped_seebeck_coefficient_by_axis_microvolt_per_K": {"a": {"600 K": -322, "900 K": -201}, "b": {"600 K": -526, "900 K": -306}, "c": {"600 K": -601, "900 K": -385}}, "undoped_conductivity_over_relaxation_time_1e18_per_ohm_m_s": {"600 K": 0.003, "900 K": 0.068}, "undoped_conductivity_over_relaxation_time_by_axis_1e18_per_ohm_m_s": {"a": {"600 K": 0.0033, "900 K": 0.078}, "b": {"600 K": 0.0016, "900 K": 0.031}, "c": {"600 K": 0.0043, "900 K": 0.095}}, "undoped_carriers_of_each_sign_per_cm3": {"600 K": 3e+16, "900 K": 1.1e+18}, "fermi_level_above_the_conduction_band_bottom_eV": {"300 K": [-0.02, 0.07, 0.2, 0.37], "600 K": [-0.13, 0.0, 0.15, 0.35], "900 K": [-0.25, -0.11, 0.08, 0.32]}, "conductivity_mass_in_electron_masses": {"300 K": [0.21, 0.24, 0.43, 0.97], "600 K": [0.34, 0.36, 0.53, 1.1], "900 K": [0.58, 0.59, 0.72, 1.4]}, "seebeck_mass_in_electron_masses": {"300 K": [0.21, 0.24, 0.7, 0.95], "600 K": [0.38, 0.42, 0.73, 0.89], "900 K": [0.63, 0.65, 0.79, 0.84]}, "highest_power_factor_over_relaxation_time_1e10_W_per_m_K2_s": {"300 K": 6.8, "600 K": 16, "900 K": 21}, "doping_at_that_power_factor_per_cm3": {"300 K": 2e+20, "600 K": 3e+20, "900 K": 3e+20}, "seebeck_coefficient_at_that_power_factor_microvolt_per_K": {"300 K": -75, "600 K": -123, "900 K": -157}, "with_a_coefficient_of_at_least_100_microvolt_per_K": {"highest_power_factor_over_relaxation_time_1e10_W_per_m_K2_s": {"300 K": 2.5}, "doping_at_that_power_factor_per_cm3": {"300 K": 3e+19}, "seebeck_coefficient_at_that_power_factor_microvolt_per_K": {"300 K": -100}}, "gap_of_these_bands_eV": 0.8}, "ground_state": {"method": "r²SCAN+rVV10", "program": "dft", "energy_above_hull_meV_per_atom": 4, "magnetic_order": "none"}, "notes_on_the_results": {"notes": ["The undoped crystal's own electrons and holes change the coefficient by 10 μV/K or more up to 10¹⁸ per cm³ at 900 K, and the second set's often at heavier doping and lower temperature too. Those values hang on the gap, and on giving electrons and holes the same relaxation time. r²SCAN usually makes a gap too narrow.", "The bands have a gap of 0.80 eV, against a gap of 0.80 eV without spin–orbit coupling.", "Within 0.3 eV of their bottom, the conduction bands have minima at Γ (one valley) and at a point near k = (0, 0, 0.61) (2 valleys, 0.18 eV higher). Here k is in the reciprocal axes of the conventional cell. Valleys with a barrier of under 15 meV between them count as one. Where two bands cross, the interpolation can make the crossing look like a valley.", "The sums count the calculated bands' states within 1.2 eV of the band edges, with BoltzTraP2's limit on the Fermi function's argument (fd._FD_XMAX) set to 60. For the second set, our script finds the mean squared velocity at each energy in bins of 0.005 meV, on up to eight randomly shifted k-meshes.", "BoltzTraP2 interpolated the bands from 496 k-points that symmetry leaves distinct, and misses further points near the edges by about 1 meV. The crystal's lattice planes lie up to 11.0 Å apart, so each k-point near a band edge was put on a line of 12 across the zone, at right angles to those planes. As a check, the sums were repeated with lines of half as many, and with a Fourier series that is smoother from one line to the next, each time with other random shifts. That changes the given tables of Seebeck coefficients and conductivities by 1% or less, with a coefficient's size taken as at least 86 μV/K and at most 500.", "The undoped values hang on the gap, and the coefficient above all on the assumption that electrons and holes have the same relaxation time. At 600 K they hold only for a perfect crystal, since a real one's defects can outnumber so few carriers. At 300 K so few carriers cross the gap that they aren't given.", "The highest power factor is sought among the dopings of 10¹⁷ to 10²¹ per cm³ that give the coefficient the carriers' own sign, and leave the Fermi level within 0.5 eV of the gap. At 300 K its coefficient is under 100 μV/K in size, so the carriers' own conduction of heat would leave a poor thermoelectric."]}, "run_times": {"this_property": ["r²SCAN single point, 2 runs (16 atoms): 36 s (24 k-points) and 51 s (108 k-points) on 4 vCPUs (AMD EPYC).", "r²SCAN single point with band energies (16 atoms, 75 k-points, bands at 71 k-points): 38 s on 16 vCPUs (AMD EPYC).", "r²SCAN single point with band energies (16 atoms, 75 k-points, bands at 8 k-points): 49 s on 4 vCPUs (AMD EPYC).", "r²SCAN+SOC single point with band energies, 4 runs (16 atoms, 48 k-points): from 34 s (bands at 4 k-points) to 2.4 min (bands at 122 k-points) on 16 vCPUs (AMD EPYC), summing to 5.5 min.", "r²SCAN+SOC single point with band energies, 2 runs (16 atoms, 48 k-points, bands at 158 k-points): 4.8 to 6.6 min each on 16 vCPUs (Intel Xeon).", "BoltzTraP2, band interpolation and Boltzmann transport, 3 runs (16 atoms, 20 bands): from 20 s (496 irreducible k-points) to 28 s (374 irreducible k-points) on 4 vCPUs (AMD EPYC), summing to 76 s.", "BoltzTraP2, band interpolation and search for valleys (16 atoms, 20 bands, 186 irreducible k-points): 11 s on 4 vCPUs (AMD EPYC).", "Together these used 4.9 vCPU-hours."]}}